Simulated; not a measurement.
{"step": "SiI3N(C(CH3)(NCH3))(CH3)* → SiI2N(C(CH3)(NCH3))(CH3)* + I*", "face": "NiSi(010)", "about": "Part of a network of reactions for the thermal atomic layer deposition of NiSi on itself. The slab was cut from the crystal at rev-vdW-DF2's lattice (a = 5.156, b = 3.364, c = 5.600 Å), and is 6.7 Å thick, with its lowest 40% of atoms held and Ni and Si outermost. In rev-vdW-DF2 its surface energy is 16% above that of the lowest face that was tried, (111), at chemical potentials midway between those of the film's equilibria with its two neighbouring solids. In rev-vdW-DF2's tests of this slab with Cl, CO and an adatom, a finer k-mesh than the energies' moved an energy of adsorption by up to 0.01 eV (0.9%), a wider cell (where the site was the same) by 0.05 eV (3.9%), and more held layers by 0.03 eV (2.3%), where the percentages are of those energies' mean size. Large adsorbates in the wide cell also shift the top atoms sideways, by up to 0.5 Å, which those tests don't cover. ", "method": "Plane-wave PAW DFT in our DFT code. rev-vdW-DF2 made the structures and vibrations, from starts that learned potentials proposed, and r²SCAN+rVV10, optB88-vdW and RPBE are single points on those structures. optB88-vdW is close kin to rev-vdW-DF2, so their agreement shows little, and RPBE has no dispersion, so it binds large fragments too weakly. A star marks what is adsorbed. Each fragment is alone in its cell on a clean face, where a film that grows is crowded and rough. Energies are electronic, with no zero-point energy unless they say so. The slab is Ni60Si60, with its lowest 48 atoms held, in a cell of 1.73 nm² by 25 Å, with a dipole correction. Its k-mesh is 2×2 shifted for structures and 3×3 shifted for energies, which are extrapolated from a Gaussian smearing of 0.2 eV. Each energy had a search for lower electronic states. rev-vdW-DF2's also tested for a magnet, and the other methods have spin only where it found one. Wavenumbers are with the slab held still, so by the reduced mass the stretch of a bond to one of its atoms is too low, by up to about half where that atom is much the lighter. Reactants and products are each at their lowest found, and apart, from runs that aren't among those timed here. For a metal complex that any cycle doses, a whole silane, H2, O2, O3 and N2O, that is only among the forms in which it lands from the gas. Free molecules and solids were relaxed in rev-vdW-DF2 too, in cells and meshes of their own, and each method has one cutoff for them and the slab. Atoms count as bonded within 1.22 times the sum of their covalent radii plus 0.1 Å, and hollows of different stacking aren't told apart.", "search": "The learned potential PET-MAD began 18 scans and 40 guesses with the bonds half made, and refined the lowest, which it also tried at 24 other places. Another learned potential climbed from 32 copies of the lowest tops. DFT tried 4 of the lowest paths, and a lower one may exist. Moves between sites and conformers are taken to be faster than the step. One calculator jumped between all these structures, which is the likely cause of any warning on its trajectory's energy.", "known_errors": ["Against 15 barriers of small molecules on Ru, Rh, Ir and NiAl, derived from measurements (three are those of functionals that match molecular beams, one of them RPBE), the mean absolute error was 0.41 eV (46% of the mean size) in rev-vdW-DF2, 0.50 (55%) in r²SCAN+rVV10, 0.35 (39%) in optB88-vdW and 0.16 (18%) in RPBE. On average rev-vdW-DF2 put the 7 from the gas 0.56 eV (77%) too low, the 5 splittings on the surface 0.29 eV (31%) too low and the 3 recombinations 0.28 eV (22%) too high. In rev-vdW-DF2, 29 differences between them of over 0.2 eV (0.87 on average) were 58% off, and 86% had the right sign. So rev-vdW-DF2 missed our pass mark (0.2 eV and 25%, with differences under 50% off and 85% right in sign). RPBE met it. Trends between faces are barely tested. No measured case had a halogen, a precursor or a large ligand, or was on Mo or a silicide.", "A random 162 steps were searched again on PET-MAD alone, about three times as hard and from another seed. In rev-vdW-DF2 its top was over 0.1 eV lower (about 14% of a typical barrier) in 24, and that much higher in 11. Only 10 of the lower ones were converged saddles that lead to the products, and those were at most 0.5 eV lower.", "As a test of the program alone, VASP made r²SCAN+rVV10 single points on the same structures for 1099 steps of smaller fragments without spin. Its barriers differed from our DFT code's by a mean 0.004 eV (0.6% of their mean size), and by at most 0.03."], "outcome": "The top is a saddle that was converged on DFT's forces, with a negative curvature along its mode. DFT relaxations from its two sides gave the structures before and after it. Those could stop at 0.05 eV/Å, so either may be a shelf and no true minimum.", "top_above_the_reactants_eV": {"rev-vdW-DF2": 0.2, "r²SCAN+rVV10": 0.28, "optB88-vdW": 0.22}, "top_above_the_free_molecule_eV": {"rev-vdW-DF2": -1.74, "r²SCAN+rVV10": -2.0, "optB88-vdW": -1.8, "signs": "differ, but only by RPBE's"}, "reaction_energy_eV": {"rev-vdW-DF2": -1.63, "r²SCAN+rVV10": -1.79, "optB88-vdW": -1.56, "signs": "agree"}, "rates": {"about": "By transition-state theory, at kT/h over the highest in free energy of the top and the two sides, with no tunnelling, diffusion or count of equivalent paths. Where two fragments meet, a constant is per site, and is to be multiplied by both coverages. The adsorbate's atoms vibrate harmonically on a rigid slab, with imaginary modes and those under 50 cm⁻¹ raised to that, which understates the entropy of what is loosely bound.", "°C": [200, 300, 400], "forward": {"rev-vdW-DF2_zero_point_change_to_the_top_eV": -0.03, "rev-vdW-DF2_prefactor_over_the_top_at_300_°C_per_s": "8.4e+12", "log10_rate_constant_per_s": {"rev-vdW-DF2": [11.0, 11.4, 11.7], "r²SCAN+rVV10": [10.2, 10.7, 11.1], "optB88-vdW": [10.9, 11.3, 11.6], "RPBE": [7.2, 8.2, 8.9], "range": [3.8, 3.2, 2.8], "range_without_RPBE": [0.8, 0.7, 0.6]}}, "backward": {"rev-vdW-DF2_zero_point_change_to_the_top_eV": -0.05, "rev-vdW-DF2_prefactor_over_the_top_at_300_°C_per_s": "4.5e+12", "log10_rate_constant_per_s": {"rev-vdW-DF2": [-6.4, -3.1, -0.7], "r²SCAN+rVV10": [-8.9, -5.1, -2.5], "optB88-vdW": [-5.8, -2.5, -0.3], "RPBE": [-2.8, -0.1, 1.8], "range": [6.1, 5.0, 4.3], "range_without_RPBE": [3.1, 2.6, 2.2]}}, "from_the_gas": {"about": "Of an ideal gas that is trapped at every collision, and then either leaves or takes this step, on 15 sites a nm².", "collisions_per_site_and_s_at_10_Pa": [3600.0, 3300.0, 3000.0], "log10_chance_per_collision": {"rev-vdW-DF2": [0.0, 0.0, 0.0], "r²SCAN+rVV10": [0.0, 0.0, 0.0], "optB88-vdW": [0.0, 0.0, 0.0], "RPBE": [-12.9, -12.0, -11.4], "range": [12.9, 12.0, 11.4], "range_without_RPBE": [0.0, 0.0, 0.0]}}}, "in_rev-vdW-DF2": {"apart": {"SiI3N(C(CH3)(NCH3))(CH3)*": "N to 1 Si; C to 1 Si; I to 1 Ni", "SiI2N(C(CH3)(NCH3))(CH3)*": "N to 1 Si; C to 1 Si; N to 1 Ni; Si to 2 Ni; I to 1 Si", "I*": "I to 1 Ni and 2 Si"}, "along_the_path": {"before": {"eV_against_the_top_on_the_structures_mesh": -0.17, "parting_Si16–I19_Å": 2.48, "bonded": "N to 1 Si; C to 1 Si; I to 1 Ni"}, "top": {"eV_against_the_top_on_the_structures_mesh": 0.0, "parting_Si16–I19_Å": 2.69, "bonded": "N to 1 Si; C to 1 Si; I to 1 Ni (×2)"}, "after": {"eV_against_the_top_on_the_structures_mesh": -1.76, "parting_Si16–I19_Å": 4.59, "bonded": "N to 1 Si; C to 1 Si; Si to 1 Si; I to 1 Ni; I to 2 Ni and 1 Si"}}, "at_the_top": {"bonds_to_the_slab_Å": {"N5–Si(s)": [1.76], "C6–Si(s)": [2.03], "I17–Ni(s)": [2.62], "I19–Ni(s)": [2.7]}, "own_bonds_Å": {"C1–N5": 1.47, "N5–C6": 1.45, "C6–C7": 1.53, "C6–N11": 1.55, "N11–C12": 1.46, "N11–Si16": 1.73, "Si16–I17": 2.54, "Si16–I18": 2.51, "Si16–I19": 2.69}, "bader_charge_e": -1.24, "bader_charges_e": {"C1": 0.32, "N5": -1.38, "C6": 0.07, "C7": 0.01, "N11": -1.41, "C12": 0.32, "Si16": 1.67, "I17": -0.27, "I18": -0.42, "I19": -0.26}, "work_function_eV": {"clean": 5.02, "with_it": 4.5}, "d_band_centre_of_the_bonded_atoms_when_clean_eV": -1.77, "wavenumbers_cm-1": "64i 22 30 38 42 62 75 77 91 94 122 134 153 166 196 219 250 263 270 285 303 341 364 385 419 458 611 684 776 855 1003 1021 1033 1046 1063 1079 1122 1154 1182 1351 1370 1390 1402 1418 1420 1427 1438 1451 2764 2900 2929 2935 2960 2981 2988 3001 3035", "structure_Å": "C1 0.00 0.00 2.68; H2 1.07 0.03 2.40; H3 -0.08 -0.51 3.65; H4 -0.34 1.04 2.80; N5 -0.74 -0.69 1.62; C6 -2.10 -1.13 1.86; C7 -2.79 -0.21 2.87; H8 -3.85 -0.45 2.99; H9 -2.32 -0.28 3.86; H10 -2.73 0.84 2.52; N11 -2.11 -2.58 2.41; C12 -0.83 -3.16 2.81; H13 -0.08 -3.13 1.98; H14 -0.96 -4.23 3.06; H15 -0.38 -2.65 3.68; Si16 -3.44 -3.51 2.99; I17 -5.70 -2.53 2.39; I18 -3.37 -3.48 5.50; I19 -3.60 -6.18 2.74; Si(s) 0.06 -0.91 0.06; Si(s) -3.15 -1.05 0.13; Ni(s) -5.47 -1.31 0.08; Ni(s) -3.29 -6.80 0.14"}}, "notes": ["SiI3N(C(CH3)(NCH3))(CH3)* is taken as it lands from the gas, with no full bond from its Si to the slab. A form with one may be much lower, and may be the one in which it lands on another face.", "Whatever has over nine atoms other than H is in a wider cell than the rest. Each energy is taken against its own cell's clean slab."], "run_times": ["a search for a fragment's poses with the learned potential PET-MAD (139 atoms): 1,351 s on 16 vCPUs (AMD EPYC).", "a search for a step's saddles with the learned potential PET-MAD (139 atoms): 1,610 s on 16 vCPUs (Intel Xeon).", "rev-vdW-DF2 search for a saddle and its ends in our DFT code, with the learned potential PET-MAD choosing the steps, 2 runs (139 atoms): 1,752 to 2,014 s each on 16 vCPUs (AMD EPYC, Intel Xeon).", "rev-vdW-DF2 relaxation of a slab in our DFT code (120 atoms): 128 s on 16 vCPUs (Intel Xeon).", "rev-vdW-DF2 single point on a slab in our DFT code, with a search for lower electronic states, 3 runs (120 to 139 atoms): 95 to 1,047 s each on 16 vCPUs (Intel Xeon).", "r²SCAN+rVV10 single point on a slab in our DFT code, with a search for lower electronic states, 2 runs (120 to 139 atoms): 472 to 622 s each on 16 vCPUs (Intel Xeon).", "optB88-vdW single point on a slab in our DFT code, with a search for lower electronic states, 2 runs (120 to 139 atoms): 124 to 125 s each on 16 vCPUs (AMD EPYC).", "RPBE single point on a slab in our DFT code, with a search for lower electronic states, 2 runs (120 to 139 atoms): 118 to 119 s each on 16 vCPUs (AMD EPYC, Intel Xeon).", "searches for saddles and their ends with a learned potential, and not DFT (139 atoms): 25 s on one shared H100.", "rev-vdW-DF2 force constants of an adsorbate by finite differences in our DFT code, 4 runs (139 atoms): 1,339 to 3,506 s each on 16 vCPUs (Intel Xeon)."]}